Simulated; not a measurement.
{"formula": "MgCoAl3", "space_group": "Pnma", "property": "relaxed structure and formation energy", "method": {"name": "r²SCAN", "program": "dft", "known_error": "On alloys and other crystals with few anions or none in our tests, it missed measured formation enthalpies by 0.05 eV per atom and volumes by 1.5% on average. Its competing phases and elements may have used any of our builds. Put on one zero, their energies agreed within 0.13 meV per atom in nine of ten, but about one magnetic run in fifty ended in another state."}, "notes": ["A learned potential took the relaxation's first steps, and DFT finished it. No distortion of lower symmetry was looked for, except any that an order of spins or orbitals brings, so the crystal may be unstable against one.", "The hull is built from a list of measured and predicted phases of these elements, in the same method. Most of those were relaxed by a learned potential and then loosely by DFT, which in a few left the potential's cell as it was.", "In our tests the cohesive energies of 22 transition metals missed by 0.4 eV per atom on average, and a compound carries its elements' errors in proportion.", "The states at the Fermi level are averaged over about 0.1 eV.", "A label such as Al1 counts that element's sites, in the structure's order.", "The formation energy is relative to hcp Mg, ferromagnetic fcc Co (lower in r²SCAN than its usual form) and fcc Al.", "Our list of phases has no other structure of this formula, so none was compared.", "r²SCAN puts the magnetic metals Cr, Fe and Co too low in energy beside many of their compounds, so one that has been made can seem unstable, most of all where that element is among its competing phases. In our tests, the formation energies of CoSb, Co₂P, Zr₂Co, HfCo₂, FeGe, FeSi and Cr₃Si lay about 0.1 to 0.2 eV per atom above measured ones, but those of Pt's alloys with Cr or Fe (CrPt₃, FePt, FePt₃ and Fe₃Pt) lay about as far below."], "structure": {"cell": {"a": 8.122, "b": 3.796, "c": 10.429}, "sites": [["Mg", "4c", 0.1731, 0.25, 0.0111], ["Co", "4c", 0.1445, 0.25, 0.6372], ["Al", "4c", 0.041, 0.25, 0.418], ["Al", "4c", 0.3255, 0.25, 0.2761], ["Al", "4c", 0.418, 0.25, 0.7206]], "relaxed_in": "r²SCAN", "before_relaxation": {"source": "a calculated one from the Alexandria database", "space_group": "Pnma", "cell": {"a": 8.252, "b": 3.898, "c": 10.222}, "sites": [["Mg", "4c", 0.1767, 0.25, 0.0088], ["Co", "4c", 0.145, 0.25, 0.6401], ["Al", "4c", 0.0383, 0.25, 0.4175], ["Al", "4c", 0.3218, 0.25, 0.2776], ["Al", "4c", 0.4183, 0.25, 0.7188]]}}, "values": {"formation_energy_eV_per_atom": -0.179, "energy_above_hull_meV_per_atom": 114, "cohesive_energy_eV_per_atom": 3.62, "band_gap_eV": 0.0, "states_at_fermi_level_per_eV_per_atom": 0.6, "unenhanced_sommerfeld_coefficient_mJ_per_K2_per_mol_of_atoms": 1.4, "density_g_per_cm3": 3.39, "volume_Å3_per_atom": 16.08, "magnetic_order": "none", "dimensions_of_bonding": 3, "is_polar": false, "nearest_neighbours_Å": {"Co–Al": 2.36, "Mg–Co": 2.74}, "neighbours": {"Mg": "2 Co at 2.74 Å, 9 Al at 2.99 to 3.18 Å and 2 Mg at 3.40 Å", "Co": "7 Al at 2.36 to 2.49 Å and 2 Mg at 2.74 Å", "Al1": "3 Co (1 at 2.44 and 2 at 2.49 Å), 6 Al at 2.64 to 2.82 Å and 3 Mg (1 at 3.08 and 2 at 3.15 Å) [distorted cuboctahedron]", "Al2": "2 Co at 2.40 Å (104° apart), 6 Al at 2.68 to 2.82 Å and 3 Mg (1 at 3.03 and 2 at 3.10 Å)", "Al3": "2 Co at 2.36 and 2.39 Å (163° apart), 6 Al (2 at 2.80 and 4 at 2.82 Å) and 3 Mg (2 at 2.99 and 1 at 3.18 Å)"}, "shortest_distances_of_other_pairs_Å": {"Co–Co": 3.8}, "lowest_mixture_of_other_formulas": [{"formula": "CoAl3", "space_group": "P6_3/mmc", "share_of_atoms": 0.8, "formation_energy_eV_per_atom": -0.366, "structure_is_by_analogy": true}, {"formula": "Mg", "share_of_atoms": 0.2}], "energy_above_that_mixture_meV_per_atom": 114}, "notes_on_the_results": {"notes": ["No lower state came from starting with parallel or opposed spins."]}, "run_times": {"relaxation_and_ground_state": ["The learned potential PET-OMat, first guess at the structure, which DFT may not use (20 atoms): 9 s on 4 vCPUs (AMD EPYC).", "r²SCAN single point, 3 runs (20 atoms): from 26 s (120 k-points, light settings) to 57 s (36 k-points, spin-polarised) on 4 vCPUs (Intel Xeon), summing to 2.0 min.", "r²SCAN single point, 9 runs: from 7 s (20 atoms, 120 k-points, spin-polarised, light settings) to 49 s (40 atoms, 72 k-points, spin-polarised, light settings) on 16 vCPUs, summing to 3.5 min.", "r²SCAN relaxation (20 atoms, 120 k-points, 4 steps): 7 s on 16 vCPUs (AMD EPYC).", "r²SCAN single point with band energies (20 atoms, 144 k-points, bands at 144 k-points): 8 s on 16 vCPUs (AMD EPYC).", "Together these used 68 vCPU-minutes."]}}